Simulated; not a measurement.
{"formula": "EuSe", "space_group": "Pm-3m", "property": "optical response and colour of a metal", "method": {"name": "r²SCAN+rVV10", "program": "dft", "known_error": "In our tests on 21 metals, its reflectance near 633 nm missed the measured one by 4 percentage points in the median, but by 19 to 28 in copper, TiN and AuAl₂, and in an earlier test by 38 in VN."}, "notes": ["The spectrum is that of independent particles, without local fields or spin–orbit coupling. The free electrons' damping isn't calculated, but taken as 0.1 eV. The transitions between bands are smeared by 0.1 eV, and their lifetimes, which would smooth peaks and dips, are left out.", "A reflectance is a flat surface's at normal incidence, and the colour is that of its mirror reflection in daylight. They and ε are means over polarisations. The film is free-standing and has that mean ε, and the sunlight is AM1.5G. The sphere is far smaller than the wavelength, and a value for a range is a mean over photon energy.", "These are the figures of the magnetic order that is given, and can change much with that order. The plasma energy and colour can be far off if the moments are false. r²SCAN+rVV10 misplaces the f levels of Eu, so the transitions from or to them are unreliable.", "The remaining notes are on the crystal's structure and ground state.", "r²SCAN can make the volume of a compound of divalent Eu 5% too small."], "caution": "Some of these results are doubtful; see the notes after them.", "values": {"unscreened_plasma_energy_of_free_electrons_eV": null, "lowest_plasmon_eV": null, "interband_onset_eV": null, "reflectance_percent": {"450 nm": 29, "550 nm": 25, "633 nm": 20, "650 nm": 20}, "permittivity_at_633_nm": {"ε1": 6.7, "ε2": 0.96}, "interband_ε2": {"0.5 eV": 13, "0.75 eV": 8.6, "1 eV": 6.8, "1.25 eV": 3.9, "1.5 eV": 1.5, "2 eV": 0.87, "3 eV": 5.5, "5 eV": 9.8}, "colour_CIELAB": {"L*": 57, "a*": -4, "b*": -6, "C*": 8}, "sunlight_absorbed_by_an_opaque_piece_percent": 76, "daylight_through_a_10_nm_film_percent": 72, "absorption_of_a_small_sphere_in_water_um2_per_um3": {"400 to 700 nm": 6.4, "700 to 1350 nm": 6.8}, "mean_interband_ε2_from_800_to_2500_nm": 6.3}, "structure": {"cell": {"a": 3.707}, "sites": [["Eu", "1a", 0, 0, 0], ["Se", "1b", 0.5, 0.5, 0.5]], "relaxed_in": "r²SCAN+rVV10", "starting_structure": "a calculated one from the Open Quantum Materials Database"}, "ground_state": {"method": "r²SCAN+rVV10", "program": "dft", "energy_above_hull_meV_per_atom": 287, "magnetic_order": "ferromagnetic"}, "notes_on_the_results": {"notes": ["In this method it is a semimetal, whose few free carriers depend on how the Fermi level is smeared. Their plasma energy comes out about 1.3 eV, which is too rough to count as a value, and the plasmon gets none either.", "Up to 8 eV, the mean ε₂ of the transitions between bands has local peaks of 6.2 at 2.9 eV and 12 at 5.3 eV. It is already over 1 at 0.3 eV, the lowest energy that is looked at, so no onset is given. But it falls under 1 higher up. Counting only energies below 5 eV, it stays there longest from 1.93 eV, and that stretch ends at 2.13 eV.", "Between 0.5 and 5 eV, a small sphere of it in water absorbs with its most prominent peak at 1.21 eV, where its cross-section for each volume is 11 μm² per μm³ and ε is 2.1 + 4.6i. By 5 eV that cross-section has risen further, to 20. The sphere's plasmon needs ε₁ near −3.5 and a small ε₂.", "The remaining notes are on the crystal's structure and ground state.", "The crystal lies 287 meV per atom above another structure of this formula, a measured one (COD 9008634) in space group Fm-3m.", "r²SCAN puts europium's filled 4f states too high, which often closes a gap, and then makes its magnetic order unreliable. In that functional the crystal's electrons nearly fill whole bands, so the real one may well be a semiconductor.", "r²SCAN+rVV10 can choose the wrong magnetic order in a metal."]}, "run_times": {"this_property": ["r²SCAN+rVV10 single point with independent-particle optics (2 atoms, 6,912 k-points, 49 bands, k·p interpolation between the k-points, spin-polarised): 50 s on 4 vCPUs (AMD EPYC)."]}}